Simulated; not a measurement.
{"formula": "MnB4", "space_group": "P2_1/c", "property": "relaxed structure and ground state", "method": {"name": "PBE", "program": "dft", "in_general": "The crystal is relaxed with density functional theory in a plane-wave PAW code, using PBE, a GGA functional, with spin. DFT starts from a learned potential's guess (PET-MAD or PET-OMat) where that lies near the starting structure, and from the starting structure too where the guess goes far. A few collinear magnetic orders are tried wherever a moment survives, and the relaxation keeps the starting symmetry unless such an order lowers it. All this is at 0 K, for perfectly ordered crystals, without zero-point energy, spin–orbit coupling, a Hubbard U or long-range dispersion forces."}, "structure": {"cell": {"a": 5.434, "b": 5.352, "c": 5.467, "beta": 114.77}, "sites": [["Mn", "4e", 0.2293, 0.0005, 0.2229], ["B", "4e", 0.1356, 0.6862, 0.3616], ["B", "4e", 0.1707, 0.1305, 0.8245], ["B", "4e", 0.3372, 0.6305, 0.1577], ["B", "4e", 0.3705, 0.1806, 0.6252]], "relaxed_in": "PBE", "starting_structure": "a calculated one from the Materials Project", "before_relaxation": {"space_group": "P2_1/c", "cell": {"a": 5.422, "b": 5.327, "c": 5.455, "beta": 114.82}, "sites": [["Mn", "4e", 0.2287, 0.0006, 0.2223], ["B", "4e", 0.1352, 0.6871, 0.362], ["B", "4e", 0.1707, 0.1299, 0.8244], ["B", "4e", 0.3367, 0.6293, 0.1582], ["B", "4e", 0.3706, 0.1814, 0.6255]]}}, "values": {"volume_Å3_per_atom": 7.22, "density_g_per_cm3": 4.52, "formation_energy_eV_per_atom": -0.289, "band_gap_eV": 0.0, "magnetic_order": "none"}, "notes_on_the_results": {"notes": ["Relaxed MnB₄: space group P2_1/c, 20 atoms in the primitive cell, 7.22 Å³ per atom, 4.52 g/cm³", "Neighbours: Mn has 12 B at 2.00 to 2.31 Å and 1 Mn at 2.66 Å. B1 has 4 B at 1.73 to 1.89 Å and 3 Mn (1 at 2.00, 1 at 2.08 and 1 at 2.09 Å). B2 has 5 B at 1.73 to 2.07 Å and 3 Mn (1 at 2.11, 1 at 2.18 and 1 at 2.19 Å). B3 has 5 B at 1.69 to 2.07 Å and 3 Mn (1 at 2.14, 1 at 2.27 and 1 at 2.31 Å). B4 has 4 B (1 at 1.69, 1 at 1.84 and 2 at 1.85 Å) and 3 Mn (1 at 2.03, 1 at 2.20 and 1 at 2.22 Å).", "DFT ends in this structure both from the starting structure and from a learned potential's guess.", "Formation energy: −0.289 eV per atom, from α-Mn (space group I-43m, taken as ferrimagnetic, unlike the real metal) and α-rhombohedral B (space group R-3m).", "Magnetism: no moments. No lower state came from starting with parallel or opposed spins.", "Band gap (PBE): none, as the valence and conduction bands overlap, by at least 0.06 eV. The density of states at the Fermi level, averaged over about 0.1 eV, is 0.03 per eV per atom."]}, "run_times": {"this_calculation": ["PBE single point, 5 runs (20 atoms): from 9 s (252 k-points, light settings) to 15 s (72 k-points, spin-polarised) on 4 vCPUs (AMD EPYC), summing to 57 s.", "PBE single point, 17 runs: from 5 s (20 atoms, 252 k-points, spin-polarised, light settings) to 38 s (20 atoms, 192 k-points, spin-polarised, light settings) on 16 vCPUs, summing to 4.0 min.", "PBE relaxation, 2 runs (20 atoms): 6 s (5×5×5 k-mesh, 5 steps) and 12 s (256 k-points, 10 steps) on 16 vCPUs.", "PBE single point with band energies, 3 runs (20 atoms, 300 k-points): from 10 s (bands at 27 k-points) to 40 s (bands at 408 k-points) on 16 vCPUs (AMD EPYC), summing to 73 s.", "PBE single point with band energies (20 atoms, 300 k-points, bands at 20 k-points): 16 s on 4 vCPUs (AMD EPYC).", "Together these used 93 vCPU-minutes."]}}